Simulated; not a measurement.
{"material": "PtSSe on MoTe₂", "family": "stacked monolayers of transition-metal dichalcogenides", "design": {"first": "MoTe2", "second": "PtSSe"}, "what": "The band offsets of one monolayer on another. The barrier for an electron is the second sheet's conduction edge less the first's, and for a hole the first's valence edge less the second's. Where a sheet's two faces are of different elements, the one named last faces the other sheet. A polar sheet's free structure may be given either way up. No sheet's stability was tested. Structures are Cartesian, in Å.", "method": "Each free sheet is relaxed in r²SCAN+rVV10 within its structure type, after a rough relaxation in PBEsol. Its band edges against the vacuum are HSE06's, with r²SCAN's shift by spin–orbit coupling. A slightly strained common cell, relaxed in r²SCAN+rVV10, adds the dipole that joining makes. It stands for a twisted or incommensurate stack, on which the spacing and binding depend. The sheets' mixing of states and screening of each other are left out, as are excitons, and an alloy is one ordered cell. All is in VASP, without spin polarisation.", "check_against_measurements": {"summary": "Five measured barriers for electrons, all between dichalcogenides of Mo, W or Pt, were missed by 0.07 eV on average, and the difference between two that share a sheet by 0.13 eV, against 0.29 for predicting no change. Three are differences of excitons' energies that neglect their binding, so are probably too small (Baranowski 2017, Catanzaro 2023, Zhao 2024), one is converted from a valence offset (Li 2021, with Goryca 2019's gaps), and the only one from tunnelling spectra was missed by 0.26 eV (Zhang 2025). No polar sheet, no sheet of Zr, Hf or Pd, and no gap or binding energy was checked.", "properties": {"barrier for electrons": {"bar": "missed, with only five measured junctions and four independent changes, where it asks for six of each (their error in a change was 0.13 eV, against 0.29 for predicting none)", "least_change_taken_as_resolved": "0.3 eV"}}, "failed": {"barrier for holes": "an error in a change of 1.12 eV, against a bar of 0.35 and 1.07 for predicting no change, mostly through three doubtful measurements among nine"}}, "caution": "Some of these results are doubtful; see the notes after them.", "first": {"name": "MoTe2", "formula": "MoTe2", "structure_type": "trigonal prisms, like MoS₂", "edges_against_the_facing_vacuum_eV": {"r2SCAN": {"valence": -5.036, "conduction": -3.867}, "HSE06": {"valence": -5.216, "conduction": -3.713}, "HSE06_with_spin_orbit_shift": {"valence": -5.084, "conduction": -3.716}}, "edges_in_this_cell's_zone": ["K", "K"], "gap_eV": 1.367, "least_direct_gap_eV": 1.367, "vacuum_rise_from_far_to_facing_side_eV": 0.0, "before_relaxing": {"symbols": ["Te", "Mo", "Te"], "cell": [[3.5894, 0.0, 0.0], [-1.7947, 3.108512, 0.0], [0.0, 0.0, 17.58497]], "positions": [[0.0, 2.072341, 7.0], [0.0, 0.0, 8.792485], [0.0, 2.072341, 10.58497]]}, "relaxed": {"symbols": ["Te", "Mo", "Te"], "cell": [[3.542262, 0.0, 0.0], [-1.771131, 3.067689, 0.0], [0.0, 0.0, 17.591053]], "positions": [[-0.0, 2.045126, 7.0], [-0.0, 0.0, 8.795526], [-0.0, 2.045126, 10.591053]]}}, "second": {"name": "PtSSe", "formula": "PtSeS", "structure_type": "octahedra, like CdI₂", "edges_against_the_facing_vacuum_eV": {"r2SCAN": {"valence": -5.9, "conduction": -4.115}, "HSE06": {"valence": -6.179, "conduction": -3.911}, "HSE06_with_spin_orbit_shift": {"valence": -6.042, "conduction": -3.931}}, "edges_in_this_cell's_zone": ["Γ", "0.45 Å⁻¹ from Γ"], "gap_eV": 2.111, "least_direct_gap_eV": 2.29, "vacuum_rise_from_far_to_facing_side_eV": -0.744, "before_relaxing": {"symbols": ["S", "Pt", "Se"], "cell": [[3.4463, 0.0, 0.0], [-1.72315, 2.984583, 0.0], [0.0, 0.0, 16.970596]], "positions": [[-0.0, 1.989722, 7.0], [0.0, 0.0, 8.359818], [1.72315, 0.994861, 9.970596]]}, "relaxed": {"symbols": ["S", "Pt", "Se"], "cell": [[3.606292, 0.0, 0.0], [-1.803146, 3.12314, 0.0], [0.0, 0.0, 16.576884]], "positions": [[-0.0, 2.082093, 7.0], [-0.0, 0.0, 8.224162], [1.803146, 1.041047, 9.576884]]}}, "alignment": "type II, with electrons in PtSSe and holes in MoTe₂, 1.24 eV apart", "barriers_from_first_into_second_eV": {"electron": -0.123, "hole": 0.867}, "stack": {"principal_strains": [[0.0091, 0.0091], [-0.0088, -0.0088]], "spacing_A": 3.687, "rigid_binding_meV_per_A2": 15.86, "rise_of_second_sheet_by_the_dipole_eV": 0.091, "before_relaxing": {"symbols": ["Te", "Mo", "Te", "Te", "Mo", "Te", "Te", "Mo", "Te", "Te", "Mo", "Te", "Te", "Mo", "Te", "Te", "Mo", "Te", "Te", "Mo", "Te", "S", "Pt", "Se", "S", "Pt", "Se", "S", "Pt", "Se", "S", "Pt", "Se", "S", "Pt", "Se", "S", "Pt", "Se", "S", "Pt", "Se"], "cell": [[9.457027, 0.0, 0.0], [-4.728514, 8.190026, 0.0], [0.0, 0.0, 23.596937]], "positions": [[4.053012, 0.780002, 7.0], [6.079517, 1.170004, 8.795526], [4.053012, 0.780002, 10.591053], [3.377509, 4.290013, 7.0], [5.404015, 4.680015, 8.795526], [3.377509, 4.290013, 10.591053], [0.675502, 1.950006, 7.0], [2.702008, 2.340007, 8.795526], [0.675502, 1.950006, 10.591053], [2.702007, 7.800024, 7.0], [0.0, 0.0, 8.795526], [2.702007, 7.800024, 10.591053], [-0.0, 5.460017, 7.0], [2.026505, 5.850018, 8.795526], [-0.0, 5.460017, 10.591053], [6.755019, 3.12001, 7.0], [-0.675502, 3.510011, 8.795526], [6.755019, 3.12001, 10.591053], [-3.37751, 6.630021, 7.0], [-1.351004, 7.020022, 8.795526], [-3.37751, 6.630021, 10.591053], [5.714016, 0.950003, 16.596937], [7.065019, 2.510007, 15.372775], [5.038513, 2.900008, 14.020053], [3.012008, 3.29001, 16.596937], [4.363011, 4.850015, 15.372775], [2.336505, 5.240016, 14.020053], [-2.392008, 7.970025, 16.596937], [3.68751, 1.340004, 15.372775], [1.661004, 1.730005, 14.020053], [0.31, 5.630017, 16.596937], [1.661003, 7.190022, 15.372775], [-0.365503, 7.580023, 14.020053], [-0.365502, 2.120006, 16.596937], [0.985502, 3.680011, 15.372775], [-1.041004, 4.070012, 14.020053], [3.687509, 6.800021, 16.596937], [0.31, 0.17, 15.372775], [7.740521, 0.560001, 14.020053], [6.389517, 4.460014, 16.596937], [-1.716506, 6.020018, 15.372775], [5.714015, 6.410019, 14.020053]]}, "relaxed": {"symbols": ["Te", "Mo", "Te", "Te", "Mo", "Te", "Te", "Mo", "Te", "Te", "Mo", "Te", "Te", "Mo", "Te", "Te", "Mo", "Te", "Te", "Mo", "Te", "S", "Pt", "Se", "S", "Pt", "Se", "S", "Pt", "Se", "S", "Pt", "Se", "S", "Pt", "Se", "S", "Pt", "Se", "S", "Pt", "Se"], "cell": [[9.457027, 0.0, 0.0], [-4.728514, 8.190026, 0.0], [0.0, 0.0, 23.871471]], "positions": [[4.052993, 0.780537, 7.000481], [6.079066, 1.169992, 8.786392], [4.051662, 0.783412, 10.572785], [3.378167, 4.289777, 7.000452], [5.404921, 4.678868, 8.78531], [3.379383, 4.288245, 10.572273], [0.675509, 1.950021, 7.000237], [2.701583, 2.340522, 8.785504], [0.670361, 1.952291, 10.56795], [2.701928, 7.800037, 7.000254], [-0.000862, 0.0002, 8.784062], [2.699795, 7.794119, 10.567863], [5.5e-05, 5.46011, 7.000356], [2.026526, 5.848224, 8.784552], [0.001569, 5.460699, 10.574289], [6.754667, 3.119606, 7.000523], [-0.676411, 3.511158, 8.784741], [6.75678, 3.119569, 10.574033], [-3.377357, 6.629953, 7.0], [-1.348865, 7.02107, 8.78456], [-3.373484, 6.631698, 10.561324], [5.716023, 0.949767, 16.871471], [7.065719, 2.510644, 15.631073], [5.03752, 2.898563, 14.254077], [3.01171, 3.288138, 16.869689], [4.361763, 4.850128, 15.631274], [2.334066, 5.24278, 14.255272], [-2.392296, 7.968952, 16.870261], [3.688036, 1.339368, 15.631355], [1.667891, 1.728874, 14.259117], [0.310184, 5.630504, 16.868988], [1.660097, 7.189713, 15.630113], [-0.365292, 7.578178, 14.255789], [-0.366739, 2.12026, 16.869689], [0.985129, 3.680101, 15.629303], [-1.041883, 4.068878, 14.254099], [3.687915, 6.800611, 16.869798], [0.310234, 0.170909, 15.631691], [7.740875, 0.565532, 14.259155], [6.388438, 4.461587, 16.870368], [-1.716485, 6.019677, 15.631218], [5.710856, 6.407247, 14.265478]]}}, "notes_on_the_results": {"warnings": ["One barrier is too near zero for this method to settle the type of alignment."]}, "run_times": ["r²SCAN+rVV10 relaxation of a free sheet in VASP, on 9×9 k-points, 2 runs (3 atoms): 271 to 334 s each on 16 vCPUs (Intel Xeon).", "r²SCAN and HSE06 bands of a free sheet in VASP, on 18×18 k-points, 2 runs (3 atoms): 262 to 274 s each on 16 vCPUs (AMD EPYC, Intel Xeon).", "r²SCAN bands of a free sheet with spin–orbit coupling in VASP, on 36×36 k-points, 2 runs (3 atoms): 374 to 440 s each on 16 vCPUs (Intel Xeon).", "r²SCAN+rVV10 search for the stack's spacing in VASP, on 3×3 k-points (42 atoms): 2,129 s on 16 vCPUs (AMD EPYC).", "r²SCAN+rVV10 relaxation of the stack in VASP, on 3×3 k-points (42 atoms): 1,960 s on 16 vCPUs (AMD EPYC).", "r²SCAN+rVV10 energy and dipole of the stack in VASP, on 3×3 k-points (42 atoms): 769 s on 16 vCPUs (AMD EPYC).", "r²SCAN+rVV10 energy and dipole of the stack's lower sheet in VASP, on 3×3 k-points (21 atoms): 512 s on 16 vCPUs (Intel Xeon).", "r²SCAN+rVV10 energy and dipole of the stack's upper sheet in VASP, on 3×3 k-points (21 atoms): 433 s on 16 vCPUs (AMD EPYC)."]}